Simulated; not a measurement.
{"material": "amorphous SiO₂/largely crystalline HfO₂ with an oxide layer of 75% P and 25% In", "family": "dipole layers between amorphous silica and largely crystalline hafnia", "design": {"dopant": "P", "codopant": "In", "share": 25}, "added_cations_1e14_per_cm2": {"In": 1.81, "P": 5.44}, "method": "Learned potentials made this structure. NEP89 quenched the two films, and PET-MAD relaxed them, and then, with every mass set to 25 u, melted the middle of the stack at 5000 K, held it at 3200 K for 4.5 ps, cooled it to 1400 K in 9 ps and then to 100 K, and relaxed it. r²SCAN at 500 eV (PAW, Γ point, dipole correction) then relaxed it for up to 12 steps, towards 0.12 eV/Å. Atoms tagged 0 stayed where the potentials put them, and those tagged 2 moved as one body. The undoped stacks' and crystalline oxides' values were calculated beforehand in the DFT code, with the same PAW files. A threshold shift is the vacuum step of a blank, which is the same stack with a layer of HfO₂, less this stack's. In trials with P alone, no chain of bonds joined the silica to the hafnia in 3 of 16 cells. The shift of such a cell is that of two separate faces with the oxide between them, and not of a bonded gate stack.", "check_against_measurements": "This method missed its check: for six elements, differences between mean shifts were 0.32 V off, where 0.25 was allowed and predicting no change gives 0.44. That supports a large change's direction, and not its size. The other quantities are unchecked. No measured shift was compared for In. No measured shift was compared for P.", "limits": "There is no silicon channel, gate metal or fixed charge, and the layer was put at the interface by hand. The potentials have no explicit long-range electrostatics. PET-MAD's energies favour large dipoles more than r²SCAN's do, so it probably exaggerates differences between layers. The slab's free faces can set its gap. The melt's height is fixed by an assumed volume for each oxide, which the added thickness mostly repeats.", "note": "This is one small glass. Its step scatters from glass to glass by 0.6 to 1.2 V, depending on the layer, so only the mean of many is a prediction. A state's shares are as the DFT code divides it among the atoms, and another division would give other shares.", "zero_of_the_shifts": "The blank only adds HfO₂ to HfO₂, which should shift nothing, yet its vacuum step lies 0.26 ± 0.05 V from that of the stack with no layer, for an unknown cause. So the zero of these shifts is unsure by about that much, and those from the blank were mostly more negative than the measured ones.", "threshold_shift_of_all_cells_V": {"mean": -0.354, "standard_error": 0.098, "cells": 124, "mean_from_the_stack_with_no_layer": -0.081}, "r2SCAN": {"vacuum_step_hafnia_less_silica_eV": -0.656, "slab_gap_eV": 2.926, "highest_filled_state_shares": {"Si": 0.0, "O": 0.94, "Hf": 0.06, "P": 0.0, "In": 0.0}, "lowest_empty_state_shares": {"Si": 0.02, "O": 0.49, "Hf": 0.01, "P": 0.07, "In": 0.41}, "threshold_shift_V": -0.884, "largest_force_left_eV_per_angstrom": 0.058, "dopants": {"In": {"effective_coordination_number": 4.84, "oxygen_bond_angstrom": 2.127, "share_of_its_oxygens_on_Si": 0.0, "share_of_its_oxygens_on_Hf": 0.1}, "P": {"effective_coordination_number": 3.91, "oxygen_bond_angstrom": 1.54, "share_of_its_oxygens_on_Si": 0.21, "share_of_its_oxygens_on_Hf": 0.42}}, "Si_O_Si_bridges": 44, "oxygens_on_one_Si": 8, "O_O_bonds": 0}, "structure_from_the_learned_potentials": {"cell_angstrom": [10.5, 10.5, 30.0], "elements": "Si O Si O O O O Si Si Si O Si Si O O O O O Si O O O Si Si O O Si O O Si Si O Si O O O O O Si O O Si O O O O O Si Si O O O O Si Si O O O O O O Si Si O O O O Si O Si O O O Hf Hf O Hf Hf O Hf Hf O O O O O O O O O Hf Hf Hf O O O O O O O Hf Hf Hf Hf O O O O Hf O O O Hf O O Hf O O O O O Hf O O O O O Hf O O O O Hf O Hf Hf Hf Hf O O O O O Hf O O O O P O O O P P P P O O O O In O O O In O O O O P", "tags": "11111001000011011001110101010110000100111000010100101100000111001011101122211121121121111122211112121112121211111212221211212212111211111211122111111111111111111111111111", "positions_angstrom": [[6.57, 6.601, 9.814], [10.222, 7.472, 13.71], [1.821, 4.341, 10.577], [6.47, 3.245, 12.638], [7.444, 0.122, 10.118], [4.228, 0.771, 6.017], [3.615, 0.023, 8.371], [10.265, 6.126, 10.091], [8.544, 1.323, 6.133], [1.654, 8.799, 6.637], [7.317, 7.693, 6.114], [6.32, 3.353, 6.169], [8.166, 4.217, 10.801], [7.451, 3.06, 9.913], [10.498, 6.438, 8.558], [7.092, 5.465, 10.898], [9.366, 4.803, 9.92], [3.289, 8.769, 6.468], [4.272, 9.977, 6.986], [7.069, 8.034, 10.32], [0.618, 9.273, 11.815], [0.674, 4.029, 18.072], [1.027, 1.058, 5.848], [5.978, 3.018, 9.244], [3.034, 5.487, 8.034], [5.099, 2.29, 10.507], [7.544, 6.204, 6.757], [9.63, 7.218, 11.068], [8.376, 9.32, 7.997], [5.097, 2.393, 12.135], [10.396, 2.777, 12.332], [3.107, 3.1, 7.143], [0.102, 6.146, 6.978], [7.594, 2.522, 5.584], [7.888, 10.376, 5.717], [10.277, 1.259, 11.845], [9.104, 5.886, 6.45], [1.35, 9.315, 8.179], [0.424, 0.115, 10.919], [9.91, 10.435, 9.69], [1.168, 5.791, 10.791], [2.081, 4.222, 7.678], [1.308, 1.248, 7.454], [0.946, 4.78, 6.671], [2.177, 1.953, 5.07], [1.271, 3.367, 11.72], [8.712, 1.345, 7.777], [7.373, 9.35, 11.162], [7.343, 9.203, 6.717], [6.665, 4.953, 6.176], [0.214, 0.569, 15.356], [1.139, 9.95, 5.59], [4.77, 8.99, 14.041], [4.083, 5.417, 9.31], [8.544, 0.18, 8.901], [5.803, 9.532, 7.109], [6.145, 2.661, 7.647], [0.892, 7.412, 6.329], [7.179, 6.339, 8.335], [9.025, 3.609, 12.065], [1.471, 3.716, 9.107], [9.942, 8.236, 12.308], [2.012, 0.276, 8.565], [4.918, 3.121, 5.332], [3.395, 4.692, 10.599], [10.025, 1.533, 5.488], [1.779, 0.6, 10.14], [0.65, 6.934, 15.028], [5.302, 4.434, 8.986], [3.613, 2.255, 5.843], [4.925, 6.742, 9.715], [8.571, 9.153, 12.236], [1.885, 9.896, 23.081], [8.891, 8.225, 24.211], [0.152, 5.788, 22.603], [0.864, 7.913, 18.383], [8.968, 2.888, 22.033], [0.868, 9.642, 17.014], [8.901, 4.799, 23.109], [2.699, 4.088, 18.884], [5.188, 8.191, 20.51], [7.142, 6.98, 24.339], [3.678, 6.707, 20.796], [7.111, 1.281, 21.736], [5.389, 1.833, 23.786], [6.647, 5.608, 17.713], [9.385, 9.161, 16.718], [8.895, 10.152, 19.743], [1.822, 10.117, 19.1], [3.433, 2.011, 18.046], [3.632, 0.497, 23.618], [7.133, 0.497, 23.63], [5.389, 8.233, 24.205], [1.81, 5.788, 19.444], [3.65, 3.917, 21.423], [1.327, 8.256, 15.635], [10.498, 1.01, 18.053], [3.644, 9.419, 24.921], [3.436, 9.202, 20.685], [8.892, 1.829, 23.802], [0.173, 0.475, 20.008], [1.366, 4.234, 15.917], [3.427, 0.646, 19.777], [3.652, 5.792, 22.602], [1.956, 2.307, 20.056], [1.891, 1.833, 23.784], [6.888, 6.182, 20.591], [1.88, 7.326, 22.405], [6.857, 4.517, 19.461], [3.742, 1.356, 21.731], [8.779, 4.603, 18.864], [5.255, 10.477, 19.471], [1.904, 2.943, 22.041], [5.402, 4.805, 23.098], [9.042, 2.147, 20.067], [0.131, 0.495, 23.628], [5.382, 7.325, 22.399], [3.641, 6.978, 24.342], [7.015, 8.994, 20.767], [0.137, 9.415, 24.93], [7.578, 1.99, 17.794], [10.457, 6.032, 18.495], [7.131, 9.418, 24.93], [4.647, 5.024, 18.783], [1.901, 4.803, 23.1], [0.142, 6.974, 24.348], [7.237, 3.888, 21.571], [7.157, 5.789, 22.601], [0.17, 3.912, 21.597], [4.717, 1.259, 16.018], [4.605, 6.402, 16.462], [5.39, 9.898, 23.069], [7.113, 0.664, 19.594], [0.268, 9.085, 20.922], [9.481, 2.747, 18.171], [8.882, 8.243, 20.511], [5.414, 2.878, 21.948], [1.888, 8.228, 24.21], [5.718, 5.609, 13.712], [10.243, 6.547, 20.536], [0.209, 1.394, 21.85], [8.894, 7.322, 22.403], [8.885, 9.892, 23.084], [1.874, 7.854, 20.28], [6.629, 0.12, 14.359], [8.563, 7.625, 18.475], [2.642, 0.103, 16.624], [7.352, 7.834, 16.169], [5.559, 10.164, 13.429], [5.161, 7.493, 18.6], [6.032, 3.54, 15.118], [5.861, 2.7, 19.906], [9.964, 1.822, 15.064], [3.316, 1.474, 16.56], [8.086, 8.613, 17.294], [5.647, 4.09, 13.778], [10.086, 2.939, 16.156], [8.502, 1.716, 14.731], [10.493, 6.048, 16.335], [2.462, 2.446, 15.734], [5.686, 7.36, 15.038], [1.562, 5.672, 14.516], [0.193, 2.696, 13.933], [7.193, 9.731, 17.828], [6.74, 1.631, 15.898], [4.278, 3.499, 13.13], [2.843, 4.658, 17.036], [4.758, 0.942, 12.876], [6.056, 9.603, 12.069], [5.22, 6.16, 17.842]]}, "structure_after_r2SCAN": {"cell_angstrom": [10.5, 10.5, 30.0], "elements": "Si O Si O O O O Si Si Si O Si Si O O O O O Si O O O Si Si O O Si O O Si Si O Si O O O O O Si O O Si O O O O O Si Si O O O O Si Si O O O O O O Si Si O O O O Si O Si O O O Hf Hf O Hf Hf O Hf Hf O O O O O O O O O Hf Hf Hf O O O O O O O Hf Hf Hf Hf O O O O Hf O O O Hf O O Hf O O O O O Hf O O O O O Hf O O O O Hf O Hf Hf Hf Hf O O O O O Hf O O O O P O O O P P P P O O O O In O O O In O O O O P", "tags": "11111001000011011001110101010110000100111000010100101100000111001011101122211121121121111122211112121112121211111212221211212212111211111211122111111111111111111111111111", "positions_angstrom": [[6.494, 6.704, 9.759], [9.788, 7.711, 13.61], [1.74, 4.469, 10.579], [6.176, 3.349, 12.52], [7.342, 0.249, 9.989], [4.228, 0.771, 6.017], [3.615, 0.023, 8.371], [10.173, 6.256, 10.09], [8.544, 1.323, 6.133], [1.654, 8.799, 6.637], [7.317, 7.693, 6.114], [6.32, 3.353, 6.169], [8.017, 4.36, 10.763], [7.351, 3.171, 9.9], [10.498, 6.438, 8.558], [6.959, 5.604, 10.892], [9.238, 4.96, 9.924], [3.289, 8.769, 6.468], [4.272, 9.977, 6.986], [6.943, 8.166, 10.207], [0.468, 9.45, 11.877], [0.017, 4.483, 17.865], [1.027, 1.058, 5.848], [5.901, 3.067, 9.21], [3.034, 5.487, 8.034], [4.938, 2.346, 10.374], [7.544, 6.204, 6.757], [9.533, 7.44, 10.943], [8.376, 9.32, 7.997], [4.818, 2.497, 11.998], [10.226, 2.946, 12.244], [3.107, 3.1, 7.143], [0.102, 6.146, 6.978], [7.594, 2.522, 5.584], [7.888, 10.376, 5.717], [10.168, 1.443, 11.714], [9.104, 5.886, 6.45], [1.35, 9.315, 8.179], [0.37, 0.244, 10.912], [9.885, 10.425, 9.694], [1.061, 5.906, 10.81], [2.081, 4.222, 7.678], [1.308, 1.248, 7.454], [0.946, 4.78, 6.671], [2.177, 1.953, 5.07], [1.141, 3.52, 11.72], [8.712, 1.345, 7.777], [7.152, 9.506, 11.038], [7.343, 9.203, 6.717], [6.665, 4.953, 6.176], [-0.221, 0.941, 15.266], [1.139, 9.95, 5.59], [4.314, 9.091, 13.662], [4.047, 5.472, 9.308], [8.544, 0.18, 8.901], [5.803, 9.532, 7.109], [6.145, 2.661, 7.647], [0.892, 7.412, 6.329], [7.179, 6.339, 8.335], [8.838, 3.745, 12.017], [1.444, 3.778, 9.119], [9.703, 8.461, 12.207], [2.012, 0.276, 8.565], [4.918, 3.121, 5.332], [3.322, 4.811, 10.606], [10.025, 1.533, 5.488], [1.748, 0.645, 10.127], [0.214, 7.275, 14.918], [5.252, 4.494, 8.948], [3.613, 2.255, 5.843], [4.857, 6.827, 9.633], [8.345, 9.366, 12.104], [1.128, 10.531, 22.787], [8.134, 8.859, 23.918], [-0.605, 6.423, 22.309], [0.157, 8.39, 18.158], [8.212, 3.528, 21.759], [0.302, 10.036, 16.792], [8.143, 5.433, 22.815], [2.051, 4.611, 18.729], [4.453, 8.822, 20.213], [6.384, 7.614, 24.046], [2.944, 7.339, 20.5], [6.35, 1.932, 21.461], [4.632, 2.467, 23.492], [5.926, 6.226, 17.424], [8.83, 9.575, 16.358], [8.099, 10.71, 19.38], [1.073, 10.597, 18.927], [2.859, 2.501, 17.836], [2.875, 1.132, 23.325], [6.376, 1.131, 23.336], [4.631, 8.868, 23.911], [1.092, 6.274, 19.26], [2.886, 4.546, 21.099], [0.866, 8.625, 15.492], [9.801, 1.55, 17.847], [2.886, 10.054, 24.628], [2.72, 9.82, 20.484], [8.134, 2.463, 23.508], [-0.615, 1.001, 19.762], [0.8, 4.57, 15.752], [2.705, 1.196, 19.522], [2.895, 6.426, 22.308], [1.257, 2.86, 19.798], [1.133, 2.467, 23.49], [6.231, 6.84, 20.282], [1.123, 7.96, 22.111], [6.142, 5.134, 19.173], [3.029, 1.977, 21.446], [8.062, 5.144, 18.555], [4.555, 11.031, 19.18], [1.133, 3.558, 21.759], [4.645, 5.44, 22.805], [8.303, 2.718, 19.831], [-0.626, 1.129, 23.335], [4.625, 7.96, 22.105], [2.884, 7.612, 24.048], [6.269, 9.629, 20.525], [-0.62, 10.049, 24.636], [6.894, 2.433, 17.625], [9.803, 6.468, 18.281], [6.374, 10.052, 24.636], [3.97, 5.657, 18.582], [1.144, 5.437, 22.806], [-0.615, 7.608, 24.054], [6.476, 4.532, 21.282], [6.399, 6.424, 22.307], [-0.588, 4.522, 21.316], [4.161, 1.634, 15.819], [3.872, 6.935, 16.199], [4.633, 10.532, 22.776], [6.374, 1.315, 19.428], [-0.552, 9.628, 20.641], [8.765, 3.259, 17.912], [8.074, 8.79, 20.162], [4.649, 3.52, 21.672], [1.13, 8.863, 23.916], [5.356, 5.697, 13.557], [9.465, 7.092, 20.26], [-0.53, 2.009, 21.56], [8.137, 7.956, 22.11], [8.128, 10.527, 22.79], [1.136, 8.485, 20.019], [6.147, 0.237, 14.148], [7.777, 8.218, 18.129], [2.107, 0.511, 16.563], [6.882, 8.172, 15.706], [5.142, 10.271, 13.162], [4.426, 8.119, 18.293], [5.718, 3.653, 14.997], [5.128, 3.322, 19.636], [9.454, 2.133, 14.922], [2.784, 1.875, 16.381], [7.472, 9.072, 16.823], [5.326, 4.176, 13.661], [9.44, 3.334, 15.928], [8.031, 1.882, 14.545], [9.954, 6.444, 16.155], [1.925, 2.819, 15.533], [5.204, 7.484, 14.754], [1.111, 6.007, 14.401], [-0.171, 2.935, 13.851], [6.529, 10.256, 17.116], [6.247, 1.584, 15.8], [3.972, 3.565, 12.996], [2.244, 5.066, 16.861], [4.348, 1.033, 12.607], [5.782, 9.775, 11.832], [4.495, 6.762, 17.586]]}, "run_times": ["melt and quench of 2 cells with the learned potential PET-MAD, 64 runs (170 atoms): 2,141 to 4,055 s each on 4 vCPUs (AMD EPYC, Intel Xeon).", "r²SCAN relaxation, 128 runs (170 atoms): 120 to 1,456 s each on 16 vCPUs (AMD EPYC, Intel Xeon).", "HSE06 single point, 4 runs (170 atoms): 403 to 1,291 s each on 16 vCPUs (AMD EPYC, Intel Xeon)."]}